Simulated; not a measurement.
{"formula": "MnPd3Ge2", "space_group": "Pnma", "property": "electric field gradients and quadrupole couplings", "method": {"name": "r²SCAN", "program": "our DFT code", "known_error": "In our tests on 74 crystals, none a known magnet or with a U, 83 quadrupole couplings lay typically 10% from the measured ones, but small ones can be far off, and in four salts with nearly degenerate d orbitals Fe's Mössbauer splittings were mostly 1.6 to 3 times too large."}, "notes": ["The gradients are for atoms at rest. Vzz is the tensor's principal value of largest size. A coupling is the size of eQVzz/h, for the isotope's tabulated quadrupole moment Q (Stone, IAEA, INDC(NDS)-0833, 2021). A site's number counts its element's sites in the structure's order.", "The gradients are those of the magnetic state, whose order, uneven filling of the orbitals or slight distortion can give a site a gradient or an asymmetry that the structure's symmetry forbids. Where it makes a site's atoms differ, the largest is given. An NQR line leaves out the hyperfine field of that order, which would split it.", "The remaining notes are on the crystal's structure and ground state.", "r²SCAN can give a metal moments that are too large, or that the real one lacks, and can choose the wrong order."], "caution": "Some of these results are doubtful; see the notes after them.", "values": {"sites": {"Mn": {"Vzz_1e21_V_per_m2": 1.24, "asymmetry": 0.41, "Vzz_axis": "at 42° to its shortest bond (to Ge)", "isotope": "55Mn", "quadrupole_coupling_size_MHz": 9.86, "highest_NQR_line_MHz": 2.87}, "Pd1": {"Vzz_1e21_V_per_m2": -2.5, "asymmetry": 0.06, "isotope": "105Pd", "quadrupole_coupling_size_MHz": 39.9, "highest_NQR_line_MHz": 12.0}, "Pd2": {"Vzz_1e21_V_per_m2": 1.2, "asymmetry": 0.87, "isotope": "105Pd", "quadrupole_coupling_size_MHz": 19.2, "highest_NQR_line_MHz": 5.19}, "Pd3": {"Vzz_1e21_V_per_m2": -2.44, "asymmetry": 0.55, "isotope": "105Pd", "quadrupole_coupling_size_MHz": 38.9, "highest_NQR_line_MHz": 11.1}, "Ge1": {"Vzz_1e21_V_per_m2": 7.63, "asymmetry": 0.76, "isotope": "73Ge", "quadrupole_coupling_size_MHz": 36.2, "highest_NQR_line_MHz": 5.74}, "Ge2": {"Vzz_1e21_V_per_m2": 8.11, "asymmetry": 0.16, "isotope": "73Ge", "quadrupole_coupling_size_MHz": 38.4, "highest_NQR_line_MHz": 6.39}}}, "structure": {"cell": {"a": 6.896, "b": 3.18, "c": 16.473}, "sites": [["Mn", "4c", 0.0117, 0.25, 0.2098], ["Pd", "4c", 0.036, 0.25, 0.9253], ["Pd", "4c", 0.1025, 0.25, 0.4346], ["Pd", "4c", 0.1726, 0.25, 0.6706], ["Ge", "4c", 0.2452, 0.25, 0.0504], ["Ge", "4c", 0.3017, 0.25, 0.8168]], "relaxed_in": "r²SCAN", "starting_structure": "a calculated one from the Materials Project"}, "ground_state": {"method": "r²SCAN", "program": "our DFT code", "energy_above_hull_meV_per_atom": 0, "magnetic_order": "ferromagnetic", "kind_of_order_is_decided_in_this_method": false}, "notes_on_the_results": {"notes": ["By Löwdin's projections, Mn's d orbitals hold 5.52 electrons, and dxy + dx²−y² − (dxz + dyz)/2 − dz² is +0.02, with z along the axis of Vzz. These counts move charge from anions to cations, so they compare only between sites with like neighbours, and to about 0.03 electron. A positive imbalance makes Vzz more positive, but uneven p orbitals, which aren't counted, often outweigh it.", "The gradient at Pd1, Pd2 and Pd3 is what is left of large parts that cancel. In our repeats of gradients over 0.3 × 10²¹ V/m² that passed our other checks, our DFT code's and VASP's sizes differed by over a quarter at 3 of 36 sites of Pd and 12 of 55 of Pt.", "At Pd1, Pd2, Pd3, Ge1 and Ge2, a coarser mesh of k-points may change the gradient by up to a quarter, or by 0.04 × 10²¹ V/m² where it is small.", "Where the asymmetry is near 1, Vzz's sign and axis say little.", "The remaining notes are on the crystal's structure and ground state.", "The magnetic order is undecided, since the lowest states are too close to rank with confidence."]}, "run_times": {"this_property": ["Our DFT code, r²SCAN single point with electric field gradients, 2 runs (24 atoms, spin-polarised): 2.3 min (288 k-points) and 3.9 min (540 k-points) on 16 vCPUs (AMD EPYC).", "Our DFT code, r²SCAN single point (24 atoms, 288 k-points, spin-polarised): 2.3 min on 16 vCPUs (AMD EPYC).", "Together these used 2.3 vCPU-hours."]}}